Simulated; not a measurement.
{"formula": "MgAl2GeN4", "space_group": "I-42m", "property": "infrared spectrum", "method": {"name": "r²SCAN, from the harmonic vibrations at Γ and the Born charges", "program": "dft", "known_error": "In our tests of r²SCAN on 200 measured infrared and Raman lines of 41 crystals, half of the frequencies were within 1.6% and nine in ten within 7%, soft ones worst, but no intensity was compared with a measurement."}, "notes": ["By symmetry, the optical modes are 2A1 + 2B1, seen in Raman spectra alone; 4B2 + 6E, seen in both Raman and infrared spectra; and A2, seen in neither.", "Only a few kinds of bond are examined in naming a mode's motion, so it may also stretch others.", "The lines are at their harmonic, transverse frequencies. Stability away from Γ wasn't calculated. Intensities are areas, averaged over directions and for a mole of the formula as it's written. A relative one has the largest as 100, and is null where symmetry forbids the line. Brackets give the direction of the field that is absorbed. Only the main shares of the kinetic energy are given.", "The remaining notes are on the crystal's structure and ground state.", "The gap in r²SCAN is typically 20 to 30% too narrow, by our tests."], "values": {"infrared_active_lines": 10, "strongest_line_cm-1": 647, "its_intensity_km_per_mol": 4241, "total_intensity_km_per_mol": 7636, "highest_polar_longitudinal_frequency_cm-1": 856, "lines": [{"frequency_cm-1": 292, "symmetry": "B2 (∥ c)", "relative_intensity": 0, "raman_active": true, "kinetic_energy": "Mg 54%, Ge 37%"}, {"frequency_cm-1": 301, "symmetry": "E (⊥ c)", "relative_intensity": 0, "raman_active": true, "kinetic_energy": "Al 45%, Ge 36%, N 15%"}, {"frequency_cm-1": 349, "symmetry": "E (⊥ c)", "relative_intensity": 0, "raman_active": true, "kinetic_energy": "Mg 60%, Ge 18%, N 15%"}, {"frequency_cm-1": 374, "symmetry": "B1", "relative_intensity": null, "raman_active": true, "kinetic_energy": "Al 92%"}, {"frequency_cm-1": 464, "symmetry": "E (⊥ c)", "relative_intensity": 3, "raman_active": true, "kinetic_energy": "Al 75%"}, {"frequency_cm-1": 488, "symmetry": "B2 (∥ c)", "relative_intensity": 5, "raman_active": true, "kinetic_energy": "Al 34%, Mg 30%, Ge 24%"}, {"frequency_cm-1": 578, "symmetry": "E (⊥ c)", "relative_intensity": 14, "raman_active": true, "kinetic_energy": "N 70%, Al 16%"}, {"frequency_cm-1": 596, "symmetry": "A1", "relative_intensity": null, "raman_active": true, "kinetic_energy": "N 100%"}, {"frequency_cm-1": 598, "symmetry": "B2 (∥ c)", "relative_intensity": 44, "raman_active": true, "kinetic_energy": "N 62%, Al 35%", "motion": "stretches Al–N"}, {"frequency_cm-1": 647, "symmetry": "E (⊥ c)", "relative_intensity": 100, "raman_active": true, "kinetic_energy": "N 70%, Al 27%", "motion": "stretches Al–N"}, {"frequency_cm-1": 650, "symmetry": "A2", "relative_intensity": null, "raman_active": false, "kinetic_energy": "N 100%", "motion": "stretches Al–N"}, {"frequency_cm-1": 691, "symmetry": "E (⊥ c)", "relative_intensity": 0, "raman_active": true, "kinetic_energy": "N 92%", "motion": "stretches Ge–N and Al–N"}, {"frequency_cm-1": 696, "symmetry": "B1", "relative_intensity": null, "raman_active": true, "kinetic_energy": "N 92%", "motion": "stretches Al–N"}, {"frequency_cm-1": 723, "symmetry": "B2 (∥ c)", "relative_intensity": 13, "raman_active": true, "kinetic_energy": "N 91%", "motion": "stretches Ge–N"}, {"frequency_cm-1": 736, "symmetry": "A1", "relative_intensity": null, "raman_active": true, "kinetic_energy": "N 100%", "motion": "stretches Ge–N"}]}, "structure": {"cell": {"a": 4.501, "c": 8.716}, "sites": [["Mg", "2a", 0, 0, 0], ["Al", "4d", 0, 0.5, 0.25], ["Ge", "2b", 0, 0, 0.5], ["N", "8i", 0.2318, 0.2318, 0.3687]], "relaxed_in": "r²SCAN", "starting_structure": "a calculated one from the Alexandria database"}, "ground_state": {"method": "r²SCAN", "program": "dft", "energy_above_hull_meV_per_atom": 38, "magnetic_order": "none"}, "notes_on_the_results": {"notes": ["The Born charges, as means over directions and each element's atoms, are 1.91 for Mg, 2.58 for Al, 3.01 for Ge and −2.52 for N."]}, "run_times": {"this_property": ["r²SCAN DFPT Γ-point phonons, permittivity and Born charges with their ground state (8 atoms, 5×5×5 k-mesh, further k-points of its own for the field's response): 22 s on 4 vCPUs (AMD EPYC)."]}}